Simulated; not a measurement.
{"formula": "FeGeMoO6", "space_group": "P4_2nm", "property": "refractive index and optical absorption", "method": {"name": "r²SCAN+U by independent particles, moved to HSE06's gap, without excitons, local fields, phonons or spin–orbit coupling", "program": "dft", "known_error": "We have no test on magnets, and in our tests on 54 other crystals with direct gaps over 1.2 eV, it missed the refractive index measured below the gap by 3% on average."}, "notes": ["Those differ slightly, which adds to the error of any difference between the runs, and can by itself fail a check.", "In a magnet one shift for all transitions is crude, and those within an ion's own shell, which colour many such crystals, are missing.", "The onsets share the error of HSE06's gap. In our tests on 44 magnetic insulators of 3d metals, HSE06 missed the measured gap, mostly an edge of absorption, by 0.7 eV on average, and was usually too wide.", "The remaining notes are on the crystal's structure and ground state.", "The gap in r²SCAN+U may be too narrow, but a U on Mo or W can also open a gap in a crystal that is really a metal.", "r²SCAN+U can choose the wrong magnetic order, or give one to a crystal that really has none."], "caution": "Some of these results are doubtful; see the notes after them.", "values": {"refractive_index_at_long_wavelengths": 2.48, "electronic_permittivity": 6.15, "refractive_index_at_589_nm": 2.74, "refractive_index_at_589_nm_by_polarisation": {"across c": 2.69, "along c": 2.83}, "birefringence_at_long_wavelengths": 0.126, "birefringence_at_589_nm": 0.148, "abbe_number": null, "onset_of_direct_absorption_at_1_per_μm_eV": 2.41, "onset_above_band_gap_eV": 0.19, "onset_of_direct_absorption_at_10_per_μm_eV": 2.81, "direct_absorption_at_589_nm_per_μm": 0, "efficiency_of_an_ideal_solar_cell_0.5_μm_thick_by_direct_absorption_percent": 13.5}, "structure": {"cell": {"a": 4.528, "c": 9.044}, "sites": [["Fe", "2a", 0, 0, 0], ["Ge", "2a", 0, 0, 0.3373], ["Mo", "2a", 0, 0, 0.6698], ["O", "4c", 0.1897, 0.1897, 0.4991], ["O", "4c", 0.1987, 0.1987, 0.1801], ["O", "4c", 0.2066, 0.2066, 0.836]], "relaxed_in": "r²SCAN+U (U = 2.5 eV on Fe and 2.7 eV on Mo)", "starting_structure": "a calculated one from the Alexandria database"}, "ground_state": {"method": "r²SCAN+U", "program": "dft", "energy_above_hull_meV_per_atom": 13, "magnetic_order": "antiferromagnetic"}, "notes_on_the_results": {"notes": ["Every transition is moved up by 0.26 eV, which makes the least direct gap 2.22 eV, as in HSE06. That is also its band gap.", "The transition across r²SCAN+U's least direct gap is forbidden or nearly so: its Kane energy 2|p|²/m is under 0.01 eV. The first transition at that point whose mean Kane energy is 1 eV or more lies 1.51 eV higher.", "Some polarisation reaches 1 per μm at 2.38 eV, and at 2.59 eV all of them do, a spread of 0.21 eV. By axis, it is first reached at 2.38 eV across c and 2.59 eV along c.", "Up to 9 eV, the mean ε₂, smoothed, has peaks of 8.4 at 4.1 eV and 4.3 at 8.3 eV.", "The mean index rises by 0.3677 from 656 to 486 nm, for an Abbe number of 4.7, which doesn't count, since the crystal absorbs at or near those wavelengths.", "Sunlight (AM1.5G) offers 10.2 mA/cm² above the band gap of 2.22 eV, of which a film 500 nm thick on a mirror, with no reflection at its front, absorbs 7.7. With only the radiative loss of a perfect absorber with that gap, a film's efficiency would be 13.5%.", "HSE06 can hold up moments and open a false gap in a compound of a 4d or 5d metal that is really a metal, as many ruthenates and molybdates are."]}, "run_times": {"this_property": ["HSE06 single point with band energies (36 atoms, 32 k-points, bands at 3 k-points, spin-polarised): 1.9 min on 32 vCPUs (AMD EPYC).", "PBEsol+U single point, 2 runs (36 atoms, 9 k-points, spin-polarised): 22 to 24 s each on 4 vCPUs (Intel Xeon).", "PBEsol+U search for the lowest filling of the orbitals (36 atoms, 9 k-points, spin-polarised, light settings): 1.8 min on 4 vCPUs (Intel Xeon).", "HSE06 single point with band energies (36 atoms, 32 k-points, bands at 3 k-points, spin-polarised): 6.0 min on 32 vCPUs (AMD EPYC).", "r²SCAN+U single point with independent-particle optics, 2 runs (36 atoms, 100 k-points, spin-polarised): 71 s (1 k-point for the optics, 88 empty bands) and 21 min (129 empty bands) on 16 vCPUs (AMD EPYC).", "Together these used 10 vCPU-hours."]}}